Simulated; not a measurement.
{"formula": "SrAl2(P2O7)2", "space_group": "P-1", "property": "band gap", "method": {"name": "HSE06, without phonons or spin–orbit coupling, but for the values that name the coupling", "program": "dft"}, "notes": ["HSE06's band edges were sought on its k-mesh, at points where the ground state's bands lie at or near their edges, and where its own levels pointed to a narrower gap. So a place that symmetry doesn't fix is usually taken from those bands, and is only rough.", "Coordinates of k are in the reciprocal axes of the conventional cell."], "structure": {"cell": {"a": 4.694, "b": 6.964, "c": 7.624, "alpha": 89.66, "beta": 87.01, "gamma": 74.29}, "sites": [["Sr", "1a", 0, 0, 0], ["Al", "1b", 0, 0, 0.5], ["Al", "1e", 0.5, 0.5, 0], ["P", "2i", 0.0257, 0.3796, 0.2474], ["P", "2i", 0.3875, 0.2333, 0.6946], ["O", "2i", 0.0937, 0.1845, 0.3436], ["O", "2i", 0.1407, 0.6434, 0.916], ["O", "2i", 0.1803, 0.0976, 0.6953], ["O", "2i", 0.1987, 0.451, 0.6364], ["O", "2i", 0.3023, 0.442, 0.2011], ["O", "2i", 0.358, 0.8205, 0.4378], ["O", "2i", 0.4762, 0.2502, 0.8851]], "relaxed_in": "r²SCAN", "starting_structure": "a guess, made by putting other elements into another crystal's structure, and relaxing or resizing it with learned potentials"}, "values": {"band_gap_eV": 7.28, "gap_type": "indirect", "valence_top_at": "near k = (−0.04, 0.27, 0.31)", "conduction_bottom_at": "Γ", "least_direct_gap_eV": 7.32, "least_direct_gap_at": "Γ", "band_gap_with_spin_orbit_eV": 7.28}, "ground_state": {"method": "r²SCAN", "program": "dft", "energy_above_hull_meV_per_atom": 0, "band_gap_eV": 6.12, "magnetic_order": "none"}, "notes_on_the_results": {"notes": ["Spin–orbit coupling doesn't change the gap in r²SCAN on this structure, and so is taken not to change HSE06's."], "on_the_method": {"known_error": "In our tests on 19 crystals other than halides to which it gave over 6 eV, HSE06 missed the measured gap, mostly an edge of absorption, by 0.65 eV on average, and was usually too narrow."}}, "run_times": {"this_property": ["HSE06 single point with band energies (21 atoms, 30 k-points, bands at 7 k-points): 24 s on 16 vCPUs (AMD EPYC).", "r²SCAN+SOC single point with band energies (21 atoms, 40 k-points, with a search for the band edges over many further k-points): 18 s on 16 vCPUs (AMD EPYC).", "Together these used 11 vCPU-minutes.", "Of these, the runs added for a study of the band edges with spin–orbit coupling (methods run: r²SCAN+SOC) used 4.8 vCPU-minutes.", "A calculation may also rest on runs that weren't added for it."]}}